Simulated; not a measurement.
{"formula": "La17Al4Ge9N33", "space_group": "F-43m", "property": "electric field gradients and quadrupole couplings", "method": {"name": "r²SCAN", "program": "dft", "known_error": "In our tests on 74 crystals, 83 quadrupole couplings of various elements lay typically 10% from the measured ones, and within 25% four times in five, though small ones can be far off."}, "notes": ["The gradients are for atoms at rest. Vzz is the tensor's principal value of largest size. A coupling is the size of eQVzz/h, for the isotope's tabulated quadrupole moment Q (Stone, IAEA, INDC(NDS)-0833, 2021). A site's number counts its element's sites in the structure's order.", "The remaining notes are on the crystal's structure and ground state.", "The gap in r²SCAN is typically 20 to 30% too narrow, by our tests."], "structure": {"cell": {"a": 15.658}, "sites": [["La", "4a", 0, 0, 0], ["La", "16e", 0.8366, 0.8366, 0.8366], ["La", "24f", 0.2419, 0, 0], ["La", "24g", 0.0428, 0.25, 0.25], ["Al", "16e", 0.4289, 0.4289, 0.4289], ["Ge", "4c", 0.25, 0.25, 0.25], ["Ge", "16e", 0.1153, 0.1153, 0.1153], ["Ge", "16e", 0.6149, 0.6149, 0.6149], ["N", "4b", 0.5, 0.5, 0.5], ["N", "16e", 0.1838, 0.1838, 0.1838], ["N", "16e", 0.682, 0.682, 0.682], ["N", "48h", 0.1393, 0.1393, 0.0029], ["N", "48h", 0.1394, 0.1394, 0.5]], "relaxed_in": "r²SCAN", "starting_structure": "a guess, made by putting other elements into another crystal's structure, and relaxing or resizing it with learned potentials"}, "values": {"sites": {"La1": {"Vzz_1e21_V_per_m2": 0.0}, "La2": {"Vzz_1e21_V_per_m2": -28.9, "asymmetry": 0.0, "isotope": "139La", "quadrupole_coupling_size_MHz": 144, "highest_NQR_line_MHz": 30.9}, "La3": {"Vzz_1e21_V_per_m2": -5.67, "asymmetry": 0.58, "isotope": "139La", "quadrupole_coupling_size_MHz": 28.2, "highest_NQR_line_MHz": 5.84}, "La4": {"Vzz_1e21_V_per_m2": 25.8, "asymmetry": 0.48, "isotope": "139La", "quadrupole_coupling_size_MHz": 129, "highest_NQR_line_MHz": 26.9}, "Al": {"Vzz_1e21_V_per_m2": 1.36, "asymmetry": 0.0, "Vzz_axis": "along ⟨111⟩ (towards a neighbouring N)", "isotope": "27Al", "quadrupole_coupling_size_MHz": 4.82, "highest_NQR_line_MHz": 1.45}, "Ge1": {"Vzz_1e21_V_per_m2": 0.0}, "Ge2": {"Vzz_1e21_V_per_m2": 7.74, "asymmetry": 0.0, "isotope": "73Ge", "quadrupole_coupling_size_MHz": 36.7, "highest_NQR_line_MHz": 6.11}, "Ge3": {"Vzz_1e21_V_per_m2": -2.64, "asymmetry": 0.0, "isotope": "73Ge", "quadrupole_coupling_size_MHz": 12.5, "highest_NQR_line_MHz": 2.09}, "N1": {"Vzz_1e21_V_per_m2": 0.0}, "N2": {"Vzz_1e21_V_per_m2": 4.63, "asymmetry": 0.0, "isotope": "14N", "quadrupole_coupling_size_MHz": 2.29, "highest_NQR_line_MHz": 1.72}, "N3": {"Vzz_1e21_V_per_m2": 2.0, "asymmetry": 0.0, "isotope": "14N", "quadrupole_coupling_size_MHz": 0.989, "highest_NQR_line_MHz": 0.742}, "N4": {"Vzz_1e21_V_per_m2": 3.08, "asymmetry": 0.09, "isotope": "14N", "quadrupole_coupling_size_MHz": 1.52, "highest_NQR_line_MHz": 1.18}, "N5": {"Vzz_1e21_V_per_m2": 2.9, "asymmetry": 0.65, "isotope": "14N", "quadrupole_coupling_size_MHz": 1.43, "highest_NQR_line_MHz": 1.31}}}, "ground_state": {"method": "r²SCAN", "program": "dft", "energy_above_hull_meV_per_atom": 0, "magnetic_order": "none"}, "notes_on_the_results": {"notes": ["Among the atoms of Al, Vzz lies along 4 different directions.", "By Löwdin's projections, Al's p orbital along the axis of Vzz holds 0.46 electrons, and the two across it 0.50 each on average. These counts move charge from anions to cations, so they compare only between sites with like neighbours, and to about 0.03 electron. In our tests an imbalance of under 0.2 electron followed the gradient poorly."]}, "run_times": {"this_property": ["r²SCAN single point with electric field gradients (63 atoms, 4×4×4 k-mesh): 33 s on 16 vCPUs (AMD EPYC).", "r²SCAN single point (63 atoms, 4×4×4 k-mesh): 43 s on 16 vCPUs (AMD EPYC).", "Together these used 20 vCPU-minutes."]}}